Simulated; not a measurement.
{"formula": "TaFe2Pd9", "space_group": "P4/mmm", "property": "Bader charges", "method": {"name": "r²SCAN, with Bader's analysis of the density", "program": "our DFT code", "known_error": "In our tests on over 100 crystals, our DFT code's and VASP's mean charges of an element differed by 0.01 e in the median, and by about 0.3 e at most, in perchlorates, where our DFT code's match a calculation with all the electrons."}, "notes": ["Sites are numbered by element in the order of the structure's list, and are given only where an element's atoms differ by 0.05 e or more.", "A Bader charge is not an oxidation state: in a salt it's usually smaller, and in an alloy it also counts how the atoms share the space.", "Our own script averages the atoms' charges, and gives any maximum of the density on a bond between two like atoms of a non-metal or metalloid to those atoms.", "Electrons between the atoms, as in an electride, count as an atom's unless the density has a maximum there.", "The values leave out spin–orbit coupling.", "The remaining notes are on the crystal's structure and ground state.", "r²SCAN puts the magnetic metals Cr, Fe and Co too low in energy beside many of their compounds, so one that has been made can seem unstable, most of all where that element is among its competing phases.", "r²SCAN can give a metal moments that are too large, or that the real one lacks, and can choose the wrong order."], "caution": "The crystal's structure or ground state is in some doubt; see the notes after the results.", "structure": {"cell": {"a": 3.886, "c": 11.681}, "sites": [["Ta", "1a", 0, 0, 0], ["Fe", "2g", 0, 0, 0.3411], ["Pd", "1c", 0.5, 0.5, 0], ["Pd", "2e", 0, 0.5, 0.5], ["Pd", "2h", 0.5, 0.5, 0.3326], ["Pd", "4i", 0, 0.5, 0.1656]], "relaxed_in": "r²SCAN", "starting_structure": "a guess, made by putting other elements into a known structure and scaling its cell"}, "values": {"mean_charges_e": {"Ta": 1.65, "Fe": 0.83, "Pd": -0.37}, "charges_of_unlike_sites_e": {"Pd1": -0.48, "Pd2": -0.31, "Pd3": -0.32, "Pd4": -0.39}, "mean_basin_volumes_Å3": {"Ta": 12.6, "Fe": 11.1, "Pd": 15.7}}, "ground_state": {"method": "r²SCAN", "program": "our DFT code", "energy_above_hull_meV_per_atom": 3, "magnetic_order": "antiferromagnetic"}, "notes_on_the_results": {"notes": ["The remaining notes are on the crystal's structure and ground state.", "In its magnetic order, a distortion strains the crystal by up to 0.3%, which is averaged out in the structure that is given."]}, "run_times": {"this_property": ["Our DFT code, r²SCAN single point with Bader charges (24 atoms, 270 k-points, spin-polarised): 60 s on 16 vCPUs (AMD EPYC)."]}}